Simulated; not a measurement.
{"formula": "HfCo6Si4", "space_group": "P-6m2", "property": "orbital make-up of the electronic states", "method": {"name": "r²SCAN, with Löwdin's projections of the states", "program": "our DFT code", "known_error": "In our tests on 61 crystals, our DFT code and VASP agreed within 0.05 eV on a centre and 1 point on a share nine times in ten, but another choice of orbitals often changes a share by 10 to 60% of itself, and typically moves a centre by 0.1 eV, or by 0.3 for an early metal's d and 0.7 for a metal's p."}, "notes": ["Our DFT code projects the states on free atoms' orbitals, made orthogonal by Löwdin's method, and our own script averages over energy, so counts and shares are approximate.", "A shell's centre is the mean energy of the middle 80% of its filled states, over all its element's atoms, and its marks are the means around their 10% and 90% points. Its count includes its share of the bonds, so a formally empty shell has one too.", "Energies are from the Fermi level, and states are counted down to −12 eV, or −17 for Hf 5d and Si 3p. A shell may have gaps between its marks, so its centre is a mean and needn't be a level. Weight in a distant band can pull a mark far out, and the centre too.", "Densities of states are of both spins, and are converged to about 5%, except beside narrow peaks and in dips. Those at the Fermi level are averaged over about 0.1 eV, so beside a steep edge they take in its tail.", "The rest of the states lies in shells that aren't named, such as most elements' outer s, or in no orbital, as between the atoms. Most metals' empty p shells aren't projected on, so their neighbours' counts and shares take in part of that weight.", "These states are calculated without spin–orbit coupling, which would split Hf 5d.", "The remaining notes are on the crystal's structure and ground state.", "r²SCAN puts the magnetic metals Cr, Fe and Co too low in energy beside many of their compounds, so one that has been made can seem unstable, most of all where that element is among its competing phases.", "r²SCAN can give a metal moments that are too large, or that the real one lacks, and can choose the wrong order."], "structure": {"cell": {"a": 6.472, "c": 3.53}, "sites": [["Hf", "1a", 0, 0, 0], ["Co", "3j", 0.5339, 0.4661, 0], ["Co", "3k", 0.2025, 0.7975, 0.5], ["Si", "1c", "1/3", "2/3", 0], ["Si", "3k", 0.8029, 0.1971, 0.5]], "relaxed_in": "r²SCAN", "starting_structure": "a guess, made by putting other elements into a structure that a learned potential had relaxed, and scaling its cell"}, "values": {"filled_shells": {"Hf 5d": {"electrons_per_atom": 3.1, "centre_eV": -3.15, "lower_mark_eV": -7.4, "upper_mark_eV": -0.9}, "Co 3d": {"electrons_per_atom": 8.0, "centre_eV": -2.11, "lower_mark_eV": -4.4, "upper_mark_eV": -0.7}, "Si 3p": {"electrons_per_atom": 3.0, "centre_eV": -4.53, "lower_mark_eV": -7.8, "upper_mark_eV": -1.8}}, "states_at_the_fermi_level_per_eV_per_atom": 0.39, "mean_states_per_eV_per_atom_in_ranges_from_the_fermi_level": {"−1.5 to 0 eV": 1.22, "−0.3 to 0 eV": 0.4, "0 to 0.3 eV": 0.6, "0 to 1.5 eV": 0.5}, "shares_at_the_fermi_level_percent": {"Co 3d": 75, "Si 3p": 12, "Hf 5d": 7, "the rest": 6}, "states_at_the_fermi_level_per_eV_per_atom_of_its_element": {"Hf 5d": 0.31, "Co 3d": 0.54, "Si 3p": 0.12}}, "ground_state": {"method": "r²SCAN", "program": "our DFT code", "energy_above_hull_meV_per_atom": 9, "magnetic_order": "antiferromagnetic"}, "notes_on_the_results": {"notes": ["Within 1.5 eV of the Fermi level the density of states, per eV and atom and averaged over about 0.1 eV, is highest (2.09) at −1.05 eV. It stays above half of that from −1.78 to −0.73 eV, which reaches beyond those 1.5 eV. Within 1.5 eV of the Fermi level it is lowest (0.34) at +0.75 eV."]}, "run_times": {"this_property": ["Our DFT code, r²SCAN single point with density of states (22 atoms, 245 k-points, 1,440-point k-mesh for the density of states, spin-polarised): 89 s on 16 vCPUs (AMD EPYC)."]}}